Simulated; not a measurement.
{"formula": "K2TeS3", "space_group": "P2_1/c", "property": "Seebeck coefficient against doping and temperature", "of": {"carriers": "electrons"}, "method": {"name": "Boltzmann equation at a constant relaxation time, on r²SCAN's bands with spin–orbit coupling and without rVV10", "program": "The DFT code and BoltzTraP2 26.3.1", "known_error": "In our only tests with gaps over 1 eV in r²SCAN, on three oxides and TiCoSb, whose gaps reach 2.2 eV, it fell short of all 14 measured coefficients, typically by a third. Our checks add no k-points between the lines that a note describes, so a value can occasionally be off by several times what they show, above all where many bands cross near an edge, as in a supercell."}, "notes": ["Each mass is that of one parabolic band with as many electrons and the same conductivity or Seebeck coefficient.", "While one sign of carrier conducts, the coefficient depends on how the relaxation time changes with energy, and not on its length. The second set of values has scattering in proportion to the density of states, which in doped crystals missed measurements by more, nearly always falling short, and sometimes had the wrong sign.", "The highest power factor is sought among the dopings of 10¹⁷ to 10²¹ per cm³ that give the coefficient the carriers' own sign, and leave the Fermi level within 0.5 eV of the gap.", "Doping only moves the Fermi level in the static crystal's bands, which is crude at 10²¹ per cm³. Phonon drag and polarons are left out, and whether the crystal can be so doped or so heated isn't calculated.", "The remaining notes are on the crystal's structure and ground state.", "The gap in r²SCAN+rVV10 is typically 20 to 30% too narrow, by our tests."], "caution": "Some of these results are doubtful; see the notes after them.", "values": {"net_doping_per_cm3": [1e+18, 1e+19, 1e+20, 1e+21], "seebeck_coefficient_microvolt_per_K": {"300 K": [-625, -427, -229, -29], "600 K": [-668, -469, -269, -58], "900 K": [-690, -492, -292, -87]}, "seebeck_coefficient_with_scattering_by_density_of_states_microvolt_per_K": {"300 K": [-628, -430, -234, -42], "600 K": [-678, -480, -280, -55], "900 K": [-691, -492, -292, -69]}, "seebeck_coefficient_by_axis_microvolt_per_K": {"best conducting": {"300 K": [-626, -428, -230, -29], "600 K": [-668, -470, -270, -56], "900 K": [-689, -490, -291, -84]}, "second": {"300 K": [-580, -382, -182, -39], "600 K": [-651, -452, -257, -143], "900 K": [-739, -541, -349, -208]}, "third": {"300 K": [-613, -414, -212, -14], "600 K": [-657, -458, -260, -128], "900 K": [-736, -538, -344, null]}}, "conductivity_over_relaxation_time_1e18_per_ohm_m_s": {"300 K": [0.028, 0.28, 2.8, 24], "600 K": [0.026, 0.26, 2.6, 21], "900 K": [0.023, 0.23, 2.3, 18]}, "conductivity_over_relaxation_time_by_axis_1e18_per_ohm_m_s": {"best conducting": {"300 K": [0.083, 0.83, 8.2, 72], "600 K": [0.077, 0.77, 7.6, 62], "900 K": [0.067, 0.67, 6.6, 53]}, "second": {"300 K": [0.0012, 0.012, 0.11, 0.45], "600 K": [0.00083, 0.0082, 0.078, 0.6], "900 K": [0.00078, 0.0077, 0.076, 0.8]}, "third": {"300 K": [0.001, 0.01, 0.1, 0.44], "600 K": [0.0008, 0.008, 0.077, 0.56], "900 K": [0.00075, 0.0075, 0.074, null]}}, "fermi_level_above_the_conduction_band_bottom_eV": {"300 K": [-0.14, -0.08, -0.01, 0.13], "600 K": [-0.31, -0.19, -0.06, 0.13], "900 K": [-0.49, -0.32, -0.13, 0.11]}, "conductivity_mass_in_electron_masses": {"300 K": [1.0, 1.0, 1.0, 1.2], "600 K": [1.1, 1.1, 1.1, 1.3], "900 K": [1.2, 1.2, 1.2, 1.6]}, "seebeck_mass_in_electron_masses": {"300 K": [2.8, 2.8, 2.6, 0.96], "600 K": [1.9, 1.9, 1.8, 0.98], "900 K": [1.5, 1.5, 1.5, 1.0]}, "highest_power_factor_over_relaxation_time_1e10_W_per_m_K2_s": {"300 K": 16, "600 K": 22, "900 K": 25}, "doping_at_that_power_factor_per_cm3": {"300 K": 2e+20, "600 K": 3e+20, "900 K": 3e+20}, "seebeck_coefficient_at_that_power_factor_microvolt_per_K": {"300 K": -173, "600 K": -187, "900 K": -190}, "gap_of_these_bands_eV": 2.57}, "structure": {"cell": {"a": 6.31, "b": 8.932, "c": 14.576, "beta": 115.59}, "sites": [["K", "4e", 0.0088, 0.1064, 0.2468], ["K", "4e", 0.3367, 0.6306, 0.584], ["Te", "4e", 0.285, 0.1741, 0.5795], ["S", "4e", 0.0762, 0.6351, 0.913], ["S", "4e", 0.1849, 0.1646, 0.9379], ["S", "4e", 0.4793, 0.1612, 0.2184]], "relaxed_in": "r²SCAN+rVV10", "starting_structure": "a measured one from the Crystallography Open Database"}, "ground_state": {"method": "r²SCAN+rVV10", "program": "dft", "energy_above_hull_meV_per_atom": 0, "magnetic_order": "none"}, "notes_on_the_results": {"notes": ["The bands have a gap of 2.57 eV, against a gap of 2.62 eV without spin–orbit coupling.", "The sums count the calculated bands' states within 1.2 eV of the band edges, with BoltzTraP2's limit on the Fermi function's argument (fd._FD_XMAX) set to 60. For the second set, our script finds the mean squared velocity at each energy in bins of 0.005 meV, on up to eight randomly shifted k-meshes.", "BoltzTraP2 interpolated the bands from 602 k-points that symmetry leaves distinct, and misses further points near the edges by about 1 meV. The crystal's lattice planes lie up to 13.1 Å apart, so each k-point near a band edge was put on a line of 16 across the zone, at right angles to those planes. As a check, the sums were repeated with lines of half as many, and with a Fourier series that is smoother from one line to the next, each time with other random shifts. That changes the given tables of Seebeck coefficients and conductivities by 5% or less, with a coefficient's size taken as at least 86 μV/K and at most 500. Any that it changes by over 5%, or doesn't give, is null, as is an axis's coefficient wherever its conductivity is. So is any mass or power factor that rests on one, or itself changes by over 10%, or whose best doping isn't settled.", "The values without an axis are for grains of all orientations side by side. In so low a symmetry the axes are the conductivity's principal ones, which are found anew at each doping and temperature. It can conduct under 5% as well along the second and along the third as it does at best, so the coefficient there is of little use."]}, "run_times": {"this_property": ["r²SCAN single point (24 atoms, 12 k-points): 22 s on 4 vCPUs (AMD EPYC).", "r²SCAN single point (24 atoms, 48 k-points): 14 s on 16 vCPUs (AMD EPYC).", "r²SCAN single point with band energies, 5 runs (24 atoms, 12 k-points): from 9 s (bands at 10 k-points) to 18 s (bands at 43 k-points) on 16 vCPUs (AMD EPYC), summing to 62 s.", "r²SCAN+SOC single point with band energies, 3 runs (24 atoms, 12 k-points): from 58 s (bands at 20 k-points) to 3.4 min (bands at 135 k-points) on 16 vCPUs (Intel Xeon), summing to 6.7 min.", "r²SCAN+SOC single point with band energies, 3 runs (24 atoms, 12 k-points): from 5.3 min (bands at 136 k-points) to 5.6 min (bands at 137 k-points) on 16 vCPUs (Intel Xeon), summing to 16 min.", "BoltzTraP2, band interpolation and Boltzmann transport, 3 runs (24 atoms, 32 bands): from 17 s (306 irreducible k-points) to 27 s (602 irreducible k-points) on 4 vCPUs (AMD EPYC), summing to 67 s.", "Together these used 6.6 vCPU-hours."]}}